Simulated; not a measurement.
{"formula": "BaLaCuS3", "space_group": "Pnma", "property": "refractive index and optical absorption", "method": {"name": "r²SCAN+rVV10 by independent particles, moved to HSE06's gap, without excitons, local fields, phonons or spin–orbit coupling", "program": "dft", "known_error": "In our tests on 54 crystals with direct gaps over 1.2 eV, it missed the refractive index measured below the gap by 3% on average, while Abbe numbers were about a quarter too high, and absorption near the edge was often only half the measured."}, "notes": ["r²SCAN+rVV10 misplaces the f levels of La, so the transitions from or to them are unreliable.", "The onsets share the error of HSE06's gap. In our tests on 80 compounds of Cu or Ag, HSE06 missed the measured gap by 0.35 eV on average, and was usually too narrow.", "The remaining notes are on the crystal's structure and ground state.", "A crystal with this formula and space group has been made, but this one began from another, predicted structure, and needn't have the same arrangement of atoms.", "r²SCAN+rVV10 puts Cu's and Ag's filled d levels too high, so such a compound's gap is typically 0.6 to 1.1 eV too narrow, and can close."], "caution": "The crystal's structure or ground state is in some doubt; see the notes after the results.", "structure": {"cell": {"a": 10.907, "b": 4.132, "c": 13.128}, "sites": [["Ba", "4c", 0.2086, 0.25, 0.0073], ["La", "4c", 0.4887, 0.25, 0.7748], ["Cu", "4c", 0.2642, 0.25, 0.2836], ["S", "4c", 0.1051, 0.25, 0.4024], ["S", "4c", 0.2475, 0.25, 0.6867], ["S", "4c", 0.4487, 0.25, 0.3726]], "relaxed_in": "r²SCAN+rVV10", "starting_structure": "a calculated one from the Open Quantum Materials Database"}, "values": {"refractive_index_at_long_wavelengths": 2.43, "electronic_permittivity": 5.92, "refractive_index_at_589_nm": 2.6, "refractive_index_at_589_nm_by_polarisation": {"along a": 2.63, "along b": 2.63, "along c": 2.54}, "birefringence_at_long_wavelengths": 0.089, "birefringence_at_589_nm": 0.092, "abbe_number": null, "onset_of_direct_absorption_at_1_per_μm_eV": 2.5, "onset_above_band_gap_eV": 0.38, "onset_of_direct_absorption_at_10_per_μm_eV": 3.66, "direct_absorption_at_589_nm_per_μm": 0, "efficiency_of_an_ideal_solar_cell_0.5_μm_thick_by_direct_absorption_percent": 10.2}, "ground_state": {"method": "r²SCAN+rVV10", "program": "dft", "energy_above_hull_meV_per_atom": 14, "magnetic_order": "none"}, "notes_on_the_results": {"notes": ["Every transition is moved up by 0.68 eV, which makes the least direct gap 2.12 eV, as in HSE06. That is also its band gap.", "The transition across r²SCAN+rVV10's least direct gap, at Γ, is forbidden or nearly so: its Kane energy 2|p|²/m is under 0.01 eV. The first transition at that point whose mean Kane energy is 1 eV or more lies 1.34 eV higher.", "Direct absorption that is under 1 per μm, but can still matter in a thick piece, begins at the least direct gap of 2.12 eV.", "Some polarisation reaches 1 per μm at 2.44 eV, and at 2.81 eV all of them do, a spread of 0.37 eV. By axis, it is first reached at 2.81 eV along a, 2.71 eV along b and 2.44 eV along c.", "Up to 9 eV, the mean ε₂, smoothed by 0.1 eV, has peaks of 7.3 at 4.2 eV and 7.8 at 6.6 eV.", "The mean index rises by 0.1656 from 656 to 486 nm, for an Abbe number of 9.7, which doesn't count, since the crystal absorbs at or near those wavelengths.", "Sunlight (AM1.5G) offers 12.0 mA/cm² above the band gap of 2.12 eV, of which a film 500 nm thick on a mirror, with no reflection at its front, absorbs 6.1. With only the radiative loss of a perfect absorber with that gap, a film's efficiency would be 10.2%.", "The remaining notes are on the crystal's structure and ground state.", "The crystal lies 14 meV per atom above another structure of this formula, one from the Materials Project in space group Pnma too but with its atoms arranged differently."]}, "run_times": {"this_property": ["HSE06 single point (24 atoms, 32 k-points): 33 s on 32 vCPUs (AMD EPYC).", "r²SCAN+rVV10 single point with independent-particle optics (24 atoms, 32 k-points, 292 bands, k·p interpolation between the k-points): 3.6 min on 4 vCPUs (AMD EPYC).", "r²SCAN+rVV10 single point with independent-particle optics (24 atoms, 32 k-points, 1 k-point for the optics, 104 empty bands): 87 s on 4 vCPUs (AMD EPYC).", "Together these used 38 vCPU-minutes."]}}